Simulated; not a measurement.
{"material": "amorphous C₇₆Si₁₄O₁₀ at 2.637 g/cm³", "nominal_atomic_percent": {"C": 76.0, "O": 10.0, "Si": 14.0}, "how_its_cells_were_made": "Learned potentials (NEPs) cooled 6 melts of about 100 atoms (starting temperature 4600 to 5200 K) at 40 to 700 K/ps, at the stated density. Of several coolings of each, the amorphous one of lowest energy was annealed by the learned potential PET-MAD. The amorphous ones were 4 from NEP89. VASP, in r²SCAN+rVV10 without spin, then relaxed each glass's atoms at 0 K. Springs hindered gas molecules from forming while it was hot, and O from bonding to C or H. The density is an input. So fast a quench leaves far more dangling bonds than a real film has, and the composition may really crystallise or unmix.", "cell": "Number 1 of 4. One cell's values scatter about the glass's.", "atoms_in_the_cell": {"C": 76, "O": 10, "Si": 14}, "structure": {"method": "A learned potential's quench, last relaxed in r²SCAN+rVV10 by our DFT code.", "cubic_cell_side_angstrom": 9.737, "positions_angstrom": {"C": [[3.84, 2.64, 3.59], [4.38, 3.53, 1.58], [3.95, 6.69, 6.65], [4.0, 3.9, 2.9], [7.41, 0.81, 2.8], [7.75, 7.64, 9.24], [3.39, 9.62, 4.23], [8.02, 7.09, 2.76], [6.76, 0.8, 4.08], [4.26, 6.11, 7.97], [8.5, 2.17, 1.03], [3.83, 5.63, 0.6], [7.54, 4.44, 0.72], [4.68, 8.99, 2.11], [3.57, 5.25, 3.11], [6.81, 7.92, 0.55], [1.86, 7.53, 3.07], [4.71, 3.88, 8.9], [3.99, 1.57, 2.64], [3.11, 9.68, 8.53], [4.11, 7.98, 6.21], [6.41, 7.03, 4.71], [6.36, 4.52, 4.91], [8.08, 7.87, 6.79], [2.31, 8.49, 8.38], [6.78, 7.71, 2.0], [7.72, 7.05, 5.52], [2.38, 0.54, 6.29], [4.14, 2.68, 6.13], [0.2, 7.32, 0.71], [3.92, 0.18, 2.99], [6.11, 9.47, 4.75], [2.74, 1.03, 4.96], [7.38, 5.7, 2.93], [7.18, 7.95, 8.01], [5.94, 8.17, 4.13], [3.31, 5.99, 1.87], [9.31, 7.73, 1.98], [1.59, 7.22, 0.67], [7.69, 3.12, 0.18], [3.6, 2.22, 4.95], [3.84, 0.28, 9.66], [8.46, 0.85, 0.24], [0.56, 8.0, 3.09], [3.55, 6.45, 9.19], [7.69, 2.08, 2.29], [3.94, 2.01, 7.4], [4.37, 2.14, 1.4], [6.75, 2.03, 4.84], [8.47, 7.53, 4.28], [4.43, 4.38, 0.46], [6.78, 3.26, 4.21], [1.28, 8.52, 7.46], [4.81, 4.83, 7.86], [4.4, 2.49, 8.67], [3.54, 5.64, 5.7], [6.54, 5.72, 4.03], [7.22, 3.29, 2.86], [4.25, 1.63, 0.09], [2.46, 7.32, 9.26], [3.31, 5.98, 4.28], [3.42, 8.31, 4.91], [1.36, 9.36, 6.33], [5.11, 8.77, 6.9], [2.29, 6.94, 1.87], [3.14, 0.85, 7.43], [5.68, 8.19, 2.71], [7.43, 4.52, 2.11], [4.62, 9.06, 0.7], [5.61, 8.45, 9.62], [5.83, 8.43, 8.19], [0.28, 9.42, 5.25], [9.59, 8.31, 4.3], [5.82, 9.67, 6.12], [9.09, 7.03, 9.28], [2.82, 7.32, 4.16]], "O": [[0.15, 4.5, 9.16], [7.86, 5.04, 7.58], [0.45, 3.73, 2.83], [0.51, 2.04, 8.07], [1.64, 3.98, 5.18], [8.96, 4.21, 5.27], [1.63, 2.78, 0.56], [2.16, 4.02, 7.77], [0.72, 5.97, 6.72], [0.86, 1.14, 2.57]], "Si": [[0.02, 7.23, 7.52], [9.41, 0.7, 8.44], [6.76, 1.44, 6.6], [8.07, 9.33, 1.54], [4.87, 4.34, 6.08], [0.34, 3.4, 4.44], [1.16, 3.33, 8.82], [0.51, 2.51, 1.72], [7.85, 5.16, 5.95], [6.91, 1.87, 8.92], [1.96, 4.93, 6.43], [0.94, 1.17, 4.24], [8.53, 9.67, 6.45], [8.46, 5.24, 9.12]]}}, "density": {"method": "It's an input.", "g_per_cm3": 2.64}, "pressure": {"method": "The static pressure at that density, in r²SCAN+rVV10 by our DFT code.", "known_error": "It was within 1.5 GPa of VASP's in 19 films. It depends on the quench, and isn't a prediction of a deposited film's stress.", "gpa": 2.5}, "thermal_conductivity": {"method": "Calculated by the harmonic theory of Allen and Feldman, in r²SCAN+rVV10 without spin, by our plane-wave PAW DFT code. That relaxed the cell's atoms again at its volume, to 0.003 eV/Å, and found its force constants by perturbation theory, at 500 eV and the k-point (¼, ¼, ¼). They were interpolated to 4×4×4 wavevectors. The long-ranged forces of the Born charges are left out in this cell, where the filled and empty levels at that k-point, which may be a defect's, lie within 0.5 eV, and the levels there are smeared by 0.05 eV. A mode's diffusivity sums its couplings to the others by the heat flux, and we gave that sum's delta function a Gaussian's standard deviation of 2.4 meV, which is four spacings of the lower half of the modes. The modes have Bose–Einstein statistics, and the structure is frozen at every temperature. Anharmonicity, the long free paths of sound waves, any electrons' heat and a film's interfaces are left out.", "known_error": "It failed its check, and can read far too low. For 17 films of silicon nitride, silicon and carbon at room temperature, it gave a median 0.7 of the measured value, and 0.4 to 1.0 for eight in ten. It told them apart no better than one constant does. Hydrogenated silicon came out at a third of the measured value, and a bulk diamond-like carbon at under a tenth. Three carbon films read 0.8 to 1.5 at room temperature, and 0.4 to 0.9 at 100 K.", "cautions": ["Some of these results are doubtful; see the notes after them."], "at_300_k_w_per_m_k": 1.55, "along_x_y_and_z_at_300_k_w_per_m_k": [0.808, 1.58, 2.27], "by_temperature_w_per_m_k": {"100 K": 0.413, "150 K": 0.74, "200 K": 1.05, "250 K": 1.32, "300 K": 1.55, "400 K": 1.9, "500 K": 2.14, "600 K": 2.3}, "notes_on_the_results": {"cautions": ["In this cell, halving or doubling the Gaussian changes the value at 100 K by 13%."]}}, "notes_on_the_results": {"remarks": ["2 of the 6 melts ended with crystallites or stacked layers, and are left out."]}, "run_times": ["r²SCAN+rVV10 relaxation, perturbation theory and Allen–Feldman sums in our DFT code (100 atoms): 415 s on 16 vCPUs (AMD EPYC)."]}